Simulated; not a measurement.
{"formula": "LiIr", "space_group": "P-6m2", "property": "electric field gradients and quadrupole couplings", "method": {"name": "r²SCAN", "program": "dft", "known_error": "These runs use's own PAW data, which differ from the ground state's."}, "notes": ["The gradients are for atoms at rest. Vzz is the tensor's principal value of largest size. A coupling is the size of eQVzz/h, for the isotope's tabulated quadrupole moment Q (Stone, IAEA, INDC(NDS)-0833, 2021).", "Spin–orbit coupling is left out, which can move the gradients at and beside Ir. In our tests it moved some heavy elements' by next to nothing, and Bi's in Bi₂Se₃ by over half."], "caution": "Some of these results are doubtful; see the notes after them.", "values": {"sites": {"Li": {"Vzz_1e21_V_per_m2": -0.26, "asymmetry": 0.0, "isotope": "7Li", "quadrupole_coupling_size_MHz": 0.25, "highest_NQR_line_MHz": 0.125}, "Ir": {"Vzz_1e21_V_per_m2": 23.5, "asymmetry": 0.0, "Vzz_axis": "along c", "isotope": "191Ir", "quadrupole_coupling_size_MHz": 463, "highest_NQR_line_MHz": 231}}}, "structure": {"cell": {"a": 2.648, "c": 4.365}, "sites": [["Li", "1a", 0, 0, 0], ["Ir", "1d", "1/3", "2/3", 0.5]], "relaxed_in": "r²SCAN", "starting_structure": "a measured one from the Crystallography Open Database"}, "ground_state": {"method": "r²SCAN", "program": "dft", "energy_above_hull_meV_per_atom": 24, "magnetic_order": "none"}, "notes_on_the_results": {"notes": ["At Ir, a coarser mesh of k-points changes the gradient by 7%.", "By Löwdin's projections in the DFT code, Ir's d orbitals hold 8.11 electrons, and dxy + dx²−y² − (dxz + dyz)/2 − dz² is −0.44, with z along the axis of Vzz. These counts move charge from anions to cations, so they compare only between sites with like neighbours, and to about 0.03 electron. A positive imbalance makes Vzz more positive, but uneven p orbitals, which aren't counted, often outweigh it.", "The gradient at Ir is less sure than the known error says.", "At Li, a coarser mesh of k-points may change the gradient by up to a quarter, or by 0.04 × 10²¹ V/m² where it is small."]}, "run_times": {"this_property": ["r²SCAN single point with electric field gradients (2 atoms, 45,864 k-points): 66 s on 4 vCPUs (Intel Xeon).", "r²SCAN single point with electric field gradients on a coarser k-mesh as a check (2 atoms, 18,259 k-points): 19 s on 4 vCPUs (Intel Xeon).", "r²SCAN single point (2 atoms, 9,375 k-points): 5 s on 4 vCPUs (AMD EPYC).", "Together these used 6.0 vCPU-minutes."]}}